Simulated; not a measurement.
{"formula": "Ba5Bi2OSe", "space_group": "P4/mmm", "property": "infrared spectrum", "method": {"name": "r²SCAN+rVV10, from the harmonic vibrations at Γ and the Born charges, with the response to a field in r²SCAN", "program": "dft", "known_error": "In our tests of r²SCAN on 200 measured infrared and Raman lines of 41 crystals, half of the frequencies were within 1.6% and nine in ten within 7%, soft ones worst, but no intensity was compared with a measurement."}, "notes": ["By symmetry, the optical modes are 2A1g + 2Eg, seen in Raman spectra alone; 5A2u + 6Eu, seen in infrared spectra alone; and B2u, seen in neither.", "Only a few kinds of bond are examined in naming a mode's motion, so it may also stretch others.", "The lines are at their harmonic, transverse frequencies, and a negative one is imaginary. Stability away from Γ wasn't calculated. Intensities are areas, averaged over directions and for a mole of the formula as it's written. A relative one has the largest as 100, and is null where symmetry forbids the line. Brackets give the direction of the field that is absorbed. Only the main shares of the kinetic energy are given.", "The remaining notes are on the crystal's structure and ground state.", "The ground state's two gaps alone don't show whether spin–orbit coupling has inverted the bands.", "Without spin–orbit coupling, the gap in r²SCAN+rVV10 of a compound of Pb, Bi or Po can be far wider than the real one, as it is in PbTe and Bi₂Te₃.", "With spin–orbit coupling a gap in r²SCAN+rVV10 is usually too narrow, unless the bands are inverted, so it needn't be nearer the real one than the gap without."], "caution": "Some of these results are doubtful; see the notes after them.", "structure": {"cell": {"a": 5.183, "c": 12.556}, "sites": [["Ba", "1a", 0, 0, 0], ["Ba", "2e", 0, 0.5, 0.5], ["Ba", "2h", 0.5, 0.5, 0.2504], ["Bi", "2g", 0, 0, 0.2909], ["O", "1d", 0.5, 0.5, 0.5], ["Se", "1c", 0.5, 0.5, 0]], "relaxed_in": "r²SCAN+rVV10", "starting_structure": "a calculated one from the Alexandria database"}, "values": {"infrared_active_lines": 11, "strongest_line_cm-1": null, "as_calculated_for_the_unstable_structure": {"strongest_line_cm-1": 228, "its_intensity_km_per_mol": 1545, "total_intensity_km_per_mol": 3139, "highest_polar_longitudinal_frequency_cm-1": 261, "lines": [{"frequency_cm-1": -67, "symmetry": "A2u (∥ c)", "relative_intensity": 20, "raman_active": false, "kinetic_energy": "O 66%, Ba 34%"}, {"frequency_cm-1": 20, "symmetry": "Eu (⊥ c)", "relative_intensity": 16, "raman_active": false, "kinetic_energy": "Se 54%, Ba 45%"}, {"frequency_cm-1": 39, "symmetry": "Eu (⊥ c)", "relative_intensity": 0, "raman_active": false, "kinetic_energy": "Ba 52%, Se 38%"}, {"frequency_cm-1": 43, "symmetry": "Eg", "relative_intensity": null, "raman_active": true, "kinetic_energy": "Bi 59%, Ba 41%"}, {"frequency_cm-1": 48, "symmetry": "B2u", "relative_intensity": null, "raman_active": false, "kinetic_energy": "Ba 100%"}, {"frequency_cm-1": 59, "symmetry": "Eu (⊥ c)", "relative_intensity": 4, "raman_active": false, "kinetic_energy": "Ba 91%"}, {"frequency_cm-1": 73, "symmetry": "Eu (⊥ c)", "relative_intensity": 19, "raman_active": false, "kinetic_energy": "Ba 52%, Bi 46%"}, {"frequency_cm-1": 74, "symmetry": "A1g", "relative_intensity": null, "raman_active": true, "kinetic_energy": "Bi 86%"}, {"frequency_cm-1": 76, "symmetry": "A2u (∥ c)", "relative_intensity": 5, "raman_active": false, "kinetic_energy": "Bi 62%, Ba 27%"}, {"frequency_cm-1": 79, "symmetry": "Eg", "relative_intensity": null, "raman_active": true, "kinetic_energy": "Ba 59%, Bi 41%"}, {"frequency_cm-1": 86, "symmetry": "A2u (∥ c)", "relative_intensity": 0, "raman_active": false, "kinetic_energy": "Ba 99%"}, {"frequency_cm-1": 103, "symmetry": "Eu (⊥ c)", "relative_intensity": 16, "raman_active": false, "kinetic_energy": "Ba 90%"}, {"frequency_cm-1": 106, "symmetry": "A1g", "relative_intensity": null, "raman_active": true, "kinetic_energy": "Ba 86%"}, {"frequency_cm-1": 113, "symmetry": "A2u (∥ c)", "relative_intensity": 21, "raman_active": false, "kinetic_energy": "Ba 53%, Se 35%"}, {"frequency_cm-1": 182, "symmetry": "A2u (∥ c)", "relative_intensity": 1, "raman_active": false, "kinetic_energy": "Se 51%, Ba 30%, O 19%"}, {"frequency_cm-1": 228, "symmetry": "Eu (⊥ c)", "relative_intensity": 100, "raman_active": false, "kinetic_energy": "O 88%", "motion": "stretches Ba–O"}]}}, "ground_state": {"method": "r²SCAN+rVV10", "program": "dft", "energy_above_hull_meV_per_atom": 53, "magnetic_order": "none"}, "notes_on_the_results": {"notes": ["No line or strength counts as a value, since the structure is unstable.", "The Born charges, as means over directions and each element's atoms, are 2.54 for Ba, −3.41 for Bi, −3.05 for O and −2.83 for Se. A line's dipole needn't follow from the mean Born charges, since their principal values run from 1.92 to 3.66 for Ba, from −3.56 to −2.05 for O and from −3.70 to −2.40 for Se.", "An imaginary frequency means that in r²SCAN+rVV10 the crystal would distort along that vibration. Moving the atoms along the vibration at 67i cm⁻¹ would lower the space group to P4mm.", "Spin–orbit coupling more than halves the gap in r²SCAN+rVV10, so these values, which leave it out, may be far off."]}, "run_times": {"this_property": ["r²SCAN+rVV10 finite-difference Γ-point phonons with their ground state (9 atoms, 100 k-points): 70 s on 16 vCPUs (Intel Xeon).", "r²SCAN DFPT permittivity and Born charges with their ground state (9 atoms, 100 k-points, 500-point k-mesh for the density and further k-points of its own for the field's response): 77 s on 16 vCPUs (AMD EPYC).", "Together these used 39 vCPU-minutes."]}}